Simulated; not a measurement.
{"formula": "Mg2PN3", "space_group": "Cmc2_1", "property": "point defect", "of": {"defect": "interstitial Li"}, "method": {"name": "HSE06 supercell at one k-point, with the atoms held where r²SCAN left them after a search in PBEsol, and corrected for its size", "program": "VASP 6.6.1, with our DFT code for the band gap and the permittivities, and pydefect 0.10.1 for the correction", "known_error": "This sort of defect wasn't checked systematically, but donors' levels deeper than 0.1 eV were 0.3 eV from measured ones on average, and anion vacancies' 0.5 eV."}, "notes": ["Charges from +1 to −1 were calculated, in a supercell of 72 atoms whose images lie 9.7 Å apart. There, at one mean-value k-point, away from Γ, VASP relaxed six defect structures with PBEsol, and then, with r²SCAN, the best at each charge that the defect held. A relaxation stops, often at its first step in the second functional, once it is predicted to gain under 4 meV more in the first or 8 meV in the second, and that gain is counted. One that runs out of steps may have up to 50 meV left. The size correction (after Kumagai and Oba) uses a static permittivity of 7.4 to 12.8 by axis.", "A charge more negative than 0 would be unusual for this defect, and isn't counted. Its last electrons may be trapped on the host's atoms beside it.", "Only its likeliest places were calculated, so a lower one may have been missed. Only the nearest neighbours are listed, so longer bonds may be left out.", "The remaining notes are on the crystal's structure and ground state.", "The gap in r²SCAN is typically 20 to 30% too narrow, by our tests."], "caution": "Some of these results are doubtful; see the notes after them.", "values": {"host_band_gap_eV": 5.06, "stable_charges": null, "transition_levels": null}, "structure": {"cell": {"a": 9.723, "b": 5.653, "c": 4.708}, "sites": [["Mg", "8b", 0.1633, 0.1662, 0], ["P", "4a", 0, 0.338, 0.478], ["N", "4a", 0, 0.3901, 0.1236], ["N", "8b", 0.1405, 0.1968, 0.5498]], "relaxed_in": "r²SCAN", "starting_structure": "a calculated one from the Materials Project"}, "ground_state": {"method": "r²SCAN", "program": "our DFT code", "energy_above_hull_meV_per_atom": 0, "magnetic_order": "none"}, "notes_on_the_results": {"notes": ["VASP then ran HSE06 on three of the defect's structures and on the perfect cell, with the atoms held. Those are the states that were stable in r²SCAN or might become so, and the hybrid hasn't tested any other charge. The valence-band top is the perfect cell's highest level, moved by r²SCAN's step from its k-point to the true top, and the gap of 5.1 eV is HSE06's by our DFT code.", "As the Fermi level rises through the gap, the defect's charge seems to go from +1 to −1. (+1/−1) isn't settled: at a charge of 0, the study in r²SCAN, with self-interaction taken out, traps its electron, and the hybrid binds it less than that study does, and by under 0.6 eV if at all, on a structure from that study. Whatever that state's energy, the charges +1 and −1 cross 4.69 eV above the valence-band top and 0.37 eV below the conduction-band bottom, so the donor level is at least that deep. The charge of −1 may not be stable at all, since the state at a charge of 0 may lie lower.", "Counting from the valence-band top, the study from r²SCAN's energies, in the same gap, has (+1/0) at 4.27 eV. That study's energy at a charge of 0 isn't plain r²SCAN's, whose self-interaction tends to spread a carrier. The trapped electron's energy is taken from its orbital, as calculated in the same structure without that carrier. Not all of that study's levels are settled.", "At a charge of +1, it has 5 N at 2.00 to 2.40 Å, 4 Mg at 2.24 to 2.41 Å and 1 P at 2.33 Å. At a charge of −1, it has 3 N at 1.95 to 2.22 Å, 2 P at 2.18 to 2.21 Å and 1 Mg at 2.37 Å, and one N atom has moved 0.8 Å off its site.", "With self-interaction taken out, the study in r²SCAN traps an electron 0.79 eV from the conduction-band bottom, at a charge of 0. Methods can differ by half an eV or more on such a carrier, even on one structure.", "These further numbers aren't settled. A state at a charge of 0 isn't counted, since a carrier is bound less than in r²SCAN with its self-interaction taken out. If it is counted, then by HSE06's own states, at +1, 0 and −1, the metastable (+1/0) lies 0.13 eV below the conduction-band bottom.", "No starting structure put a second electron into the first one's distortion, so a state with two may lie lower than any here, which would deepen its level or add one.", "HSE06 often makes so wide a gap too narrow, by a few tenths of an eV or, in the widest, by over 2 eV, so levels may lie further from one edge or both than is given, and one just inside the true gap may be missed."]}, "run_times": {"this_property": ["Our DFT code, r²SCAN single point (12 atoms, 72 k-points): 4 s on 4 vCPUs (AMD EPYC).", "Our DFT code, HSE06 single point with band energies (12 atoms, 48 k-points, bands at 5 k-points): 20 s on 16 vCPUs (AMD EPYC).", "Our DFT code, r²SCAN single point with band energies (12 atoms, 126 k-points, bands at 4 k-points): 8 s on 4 vCPUs (AMD EPYC).", "Our DFT code, r²SCAN DFPT Γ-point phonons, permittivity and Born charges with their ground state (12 atoms, 72 k-points, further k-points of its own for the field's response): 19 s on 16 vCPUs (Intel Xeon).", "pydefect, finite-size charge corrections, 14 runs: 2 to 3 s each on 4 vCPUs, summing to 30 s.", "Its runs, timed or not, include those on the perfect crystal, and the semilocal search for the defect's structures."]}}